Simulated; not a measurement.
{"formula": "RhSbAs", "space_group": "P2_1/c", "property": "point defect", "of": {"defect": "Sb vacancy"}, "method": {"name": "HSE06 supercell at one k-point, with the atoms held where r²SCAN left them after a search in PBEsol, and corrected for its size", "program": "VASP 6.6.1, with our DFT code for the band gap and the permittivities, and pydefect 0.10.1 for the correction"}, "notes": ["Charges from +3 to −3 were calculated, in a supercell of 72 atoms whose images lie 11.7 Å apart. There, at one mean-value k-point, away from Γ, VASP relaxed 24 defect structures with PBEsol, and then, with r²SCAN, the best at each charge that the defect held. A relaxation stops, often at its first step in the second functional, once it is predicted to gain under 4 meV more in the first or 8 meV in the second, and that gain is counted. One that runs out of steps may have up to 50 meV left. The size correction (after Kumagai and Oba) uses a static permittivity of 29 to 31 by axis, from our DFT code's perturbation theory with r²SCAN. That functional gives this crystal a direct gap of only 0.50 eV, so the permittivity is a rough one, from a coarse k-mesh that avoids the points of high symmetry.", "Each charge's spin was chosen at a k-point that splits degenerate levels, and in PBEsol unless another came close there, so a higher one may be the true one."], "caution": "Some of these results are doubtful; see the notes after them.", "structure": {"cell": {"a": 6.384, "b": 6.352, "c": 6.433, "beta": 114.83}, "sites": [["Rh", "4e", 0.2152, 0.008, 0.2062], ["Sb", "4e", 0.3445, 0.6285, 0.134], ["As", "4e", 0.1524, 0.1368, 0.8252]], "relaxed_in": "r²SCAN", "starting_structure": "a calculated one from the Materials Project"}, "values": {"host_band_gap_eV": 0.59, "stable_charges": null, "transition_levels": [{"charges": "0/-1", "above_valence_band_eV": 0.39, "below_conduction_band_eV": 0.2}]}, "ground_state": {"method": "r²SCAN", "program": "our DFT code", "energy_above_hull_meV_per_atom": 0, "magnetic_order": "none"}, "notes_on_the_results": {"notes": ["VASP then ran HSE06 on three of the defect's structures and on the perfect cell, with the atoms held. Those are the states that were stable in r²SCAN or might become so, and the hybrid hasn't tested any other charge. The valence-band top is the perfect cell's highest level, moved by r²SCAN's step from its k-point to the true top, and the gap of 0.6 eV is HSE06's by our DFT code. These values leave out spin–orbit coupling, which narrows the ground state's gap by 0.03 eV.", "The study in r²SCAN has these doubts. A separate search, for the crystal's doping limits, found this defect lower, with a formation energy at the valence-band top of 2.39 eV at a charge of +1. So which charges are stable isn't settled, nor is any level or energy that this undercuts. The hybrid ran only on its structures, so a level beside a charge of +1 isn't settled here either.", "As the Fermi level rises through the gap, the defect's charge seems to go from 0 to −1. (0/−1) lies 0.39 eV above the valence-band top and 0.20 eV below the conduction-band bottom. No positive state was found to be stable in the gap.", "Counting from the valence-band top, the study from r²SCAN's energies, in the same gap, has (0/−1) at 0.42 eV.", "At a charge of 0, with one unpaired electron and 48% of the atoms' spin on two Rh, its 3 nearest Rh (at first 2.66 Å away) move about 0.1 Å outwards, and its nearest As (at first 2.67 Å away) moves about 0.2 Å outwards. At a charge of −1, with two unpaired electrons and 41% of the atoms' spin on two Rh, its 3 nearest Rh (at first 2.66 Å away) move about 0.1 Å outwards, and its nearest As (at first 2.67 Å away) moves about 0.25 Å inwards.", "In r²SCAN another spin lay about as low at a charge of −1. The hybrid wasn't run with that spin, so such a charge may be more stable than it seems here.", "The remaining notes are on the crystal's structure and ground state.", "In r²SCAN, a gap as narrow as this crystal's is often half the real one, or less."], "on_the_method": {"known_error": "This sort of defect wasn't checked systematically, but donors' levels deeper than 0.1 eV were 0.3 eV from measured ones on average, and anion vacancies' 0.5 eV."}}, "run_times": {"this_property": ["Our DFT code, r²SCAN single point (12 atoms, 40 k-points): 6 s on 4 vCPUs (AMD EPYC 9R45).", "Our DFT code, HSE06 single point with band energies (12 atoms, 72 k-points, bands at 8 k-points): 3.7 min on 16 vCPUs (AMD EPYC).", "Our DFT code, r²SCAN single point with band energies (12 atoms, 90 k-points, bands at 4 k-points): 15 s on 4 vCPUs (AMD EPYC).", "Our DFT code, r²SCAN DFPT permittivity and Born charges with their ground state (12 atoms, 36 k-points): 2.7 min on 16 vCPUs (AMD EPYC).", "Our DFT code, r²SCAN DFPT Γ-point phonons with their ground state (12 atoms, 36 k-points): 12 min on 16 vCPUs (AMD EPYC).", "pydefect, finite-size charge corrections, 29 runs: 2 to 3 s each on 4 vCPUs, summing to 65 s.", "Its runs, timed or not, include those on the perfect crystal, and the semilocal search for the defect's structures."]}}